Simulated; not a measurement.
{"material": "amorphous Zn₅₈In₄₂ oxide", "family": "amorphous oxide semiconductors", "design": {"base": "Zn", "second": "In", "second_percent": 42, "third": null, "third_percent": 0, "fourth": null, "fourth_percent": 0}, "nominal_atomic_percent": {"In": 19.0, "O": 54.75, "Zn": 26.24}, "method": "The learned potential PET-MAD-S 1.6 cooled 6 melts of about 102 atoms (starting temperature 2800 to 3300 K) at 62 to 72 K/ps, with its pressure corrected to DFT's, to 45% of their starting temperature, and then to 300 K in a few ps. r²SCAN+rVV10 then relaxed each glass's atoms and volume at 0 K. Springs kept the hot anions from pairing. So fast a quench leaves more disorder than a real glass has, and the composition may really crystallise or unmix. VASP then calculated the cells in r²SCAN+rVV10 at one k-point, without spin. A cell counts as relaxed if no force is over 0.15 eV/Å. A learned potential proposes how the ions follow a strain or a field, and directions in which it slides are pinned. That can leave one cell's modulus a fifth too high. The moduli are Voigt's averages, an upper bound. Neighbours are counted within 1.32 times the cation's usual distance to its three nearest anions, and their means are over the cations. The mean bond length averages each kind of bond's median. The formation energy is from the elements' crystals and molecules, whose runs had their own cutoff and k-meshes, with no correction. The electrons' responses are plain r²SCAN's. ε∞ is from our DFT code, by perturbation theory on a 3×3×3 mesh, with the cells as VASP had relaxed them. The ions' part of κ is VASP's, with Born charges from a finite field at one k-point. The spectrum is VASP's, of independent electrons on a 3×3×3 mesh, with the empty bands raised by HSE06's shift. Tauc's line is fitted where α is 30,000 to 200,000 per cm, and no gap is given where it ends well below the cells' lowest transitions. The index is at 633 nm, from our DFT code's ε∞, with that spectrum's dispersion.", "check_against_measurements": {"summary": "Against measurements on dense films and bulk glasses of oxides and oxynitrides, this method's mean error, and its root-mean-square error in a change, were: density 1% low and 5% (45 cases); Young's modulus 18% low and 21% (29 cases); index 1% high and 3% (34 cases); dielectric constant κ 3% low and 37% (76 cases); Tauc gap 13% low and 23% (31 cases, and 1 with no value). Over amorphous materials of all sorts, they were 1% high and 2% for 50 bond lengths, and 1% high and 13% for 53 coordination numbers. No formation energy or thermal conductivity was compared. Those cases had ε∞ from VASP's finite field at one k-point, so the index and κ with our DFT code's ε∞ haven't been compared with measurements.", "properties": {"density": {"bar": "met", "least_change_taken_as_resolved": "12%"}, "Young's modulus": {"bar": "missed, with an error in a change of 21% (23% among films), against a bar of 11% and 64% for predicting no change", "least_change_taken_as_resolved": "26%"}, "refractive index": {"bar": "missed, with an error in a change of 4.1% among films, against a bar of 3.5% and 19% for predicting no change", "least_change_taken_as_resolved": "7%"}, "dielectric constant κ": {"bar": "missed, with an error in a change of 37% (45% among films), against a bar of 15% and 90% for predicting no change", "least_change_taken_as_resolved": "57%"}, "mean bond length": {"bar": "missed, with an error in a change of 2.7% among films, against a bar of 2% and 22% for predicting no change", "least_change_taken_as_resolved": "4%"}, "mean coordination number": {"bar": "missed, with an error in a change of 13% (15% among films), against a bar of 10% and 69% for predicting no change", "least_change_taken_as_resolved": "17%"}}}, "density_g_per_cm3": {"mean": 6.276, "standard_error": 0.049, "cells": 6}, "youngs_modulus_gpa": {"mean": 102.035, "standard_error": 3.829, "cells": 6}, "refractive_index": {"mean": 2.245, "standard_error": 0.009, "cells": 4}, "static_dielectric_constant": {"mean": 14.672, "standard_error": 0.659, "cells": 4}, "mean_coordination": {"mean": 4.721, "standard_error": 0.035, "cells": 6}, "mean_bond_length_angstrom": {"mean": 2.067, "standard_error": 0.004, "cells": 6}, "formation_energy_ev_per_atom": {"mean": -1.644, "standard_error": 0.007, "cells": 6}, "reuss_lower_bound_on_youngs_modulus_gpa": 93.056, "neighbours": {"In": {"O": {"number": 5.405, "median_distance_angstrom": 2.151}}, "O": {"In": {"number": 1.877, "median_distance_angstrom": 2.151}, "Zn": {"number": 2.024, "median_distance_angstrom": 1.989}}, "Zn": {"O": {"number": 4.225, "median_distance_angstrom": 1.989}}}, "notes_on_the_results": {"remarks": ["HSE06's highest filled and lowest empty levels at Γ, which may be a defect's, lie 2.17, 2.02, 1.94, 1.93 eV apart in the cells. It puts the six levels on each side of the gap 1.19 eV further apart, on average, than r²SCAN does.", "No Tauc gap is given, since the fitted line ends below the cells' lowest transitions.", "The cells' own indices are 2.221, 2.243, 2.261, 2.256, and those cells' mean density is 6.266 g/cm³.", "These cells' mean spectrum absorbs at the index's wavelength (α is about 5,000 cm⁻¹), so that figure is the real part."]}, "run_times": ["r²SCAN response to a field in our DFT code, 4 runs (97 to 104 atoms): 32 to 43 s each on one H100."]}